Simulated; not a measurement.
{"formula": "KV3Sb5", "space_group": "P6/mmm", "property": "magnetic ordering temperature, exchange couplings and magnons", "method": {"name": "r²SCAN linear response, with a classical Monte Carlo", "program": "The DFT code and UppASD 6.0.2"}, "notes": ["The spins are turned slightly, with all the electrons free to relax, and the energy is mapped on E = −Σ J e·e over pairs of unit vectors, so a positive J favours parallel spins.", "The model leaves out anisotropy, which can hold a collinear order against a small gain.", "The Curie–Weiss temperature is much rougher than an ordering temperature, and can have the wrong sign where couplings compete.", "A coupling's neighbours are the number of such pairs that an atom of its first site has, on average.", "The values leave out spin–orbit coupling.", "The remaining notes are on the crystal's structure and ground state.", "A non-collinear magnetic order, of which none was calculated, may be lower.", "r²SCAN+rVV10 can give a metal moments that are too large, or that the real one lacks, and can choose the wrong order."], "caution": "Some of these results are doubtful; see the notes after them.", "structure": {"cell": {"a": 5.446, "c": 9.036}, "sites": [["K", "1a", 0, 0, 0], ["V", "3g", 0.5, 0, 0.5], ["Sb", "1b", 0, 0, 0.5], ["Sb", "4h", "1/3", "2/3", 0.2465]], "relaxed_in": "r²SCAN+rVV10", "starting_structure": "a calculated one from the Open Quantum Materials Database"}, "values": {"curie_temperature_K": null, "mean_field_temperature_K": null, "curie_weiss_temperature_K": -714, "model_keeps_the_order": false, "magnon_bandwidth_meV": null, "mean_spins_with_what_they_induce_μB": {"V": 0.81}, "chief_couplings": [{"pair": "V–V", "distance_Å": 2.72, "neighbours": 4, "spins": "67% opposed", "J_meV": -43.1}, {"pair": "V–V", "distance_Å": 4.72, "neighbours": 2.67, "spins": "opposed", "J_meV": -3.5}, {"pair": "V–V", "distance_Å": 4.72, "neighbours": 1.33, "spins": "parallel", "J_meV": 0.2}, {"pair": "V–V", "distance_Å": 5.45, "neighbours": 6, "spins": "parallel", "J_meV": {"from": -2.9, "to": 7.2}}, {"pair": "V–V", "distance_Å": 7.2, "neighbours": 2.67, "spins": "opposed", "J_meV": -2.0}, {"pair": "V–V", "distance_Å": 7.2, "neighbours": 2.67, "spins": "opposed", "J_meV": -0.8}, {"pair": "V–V", "distance_Å": 7.2, "neighbours": 2.67, "spins": "parallel", "J_meV": -0.2}, {"pair": "V–V", "distance_Å": 8.17, "neighbours": 1.33, "spins": "parallel", "J_meV": -4.2}, {"pair": "V–V", "distance_Å": 8.17, "neighbours": 2.67, "spins": "opposed", "J_meV": -2.5}, {"pair": "V–V", "distance_Å": 9.44, "neighbours": 14, "spins": "38% opposed", "J_meV": {"from": -0.5, "to": 0.6}}]}, "ground_state": {"method": "r²SCAN+rVV10", "program": "dft", "energy_above_hull_meV_per_atom": 25, "magnetic_order": "ferrimagnetic", "kind_of_order_is_decided_in_this_method": false}, "notes_on_the_results": {"notes": ["In this calculation it is a metal.", "All of one atom's couplings add up to: V +121 meV. In such a sum each counts as positive where it favours this order. The model fades them out between 12 and 24 Å, and each sum is of the faded ones, though the chief couplings are given whole. Pairs that the crystal's symmetry relates have different couplings in this order, which no Heisenberg model on a rigid lattice would give. One cause may be that the order strains the cell, so that the pairs' lengths differ from those listed by up to 0.05 Å. The couplings are therefore averaged, and then add up to: V +94.5 meV. In the model, parallel spins lie 143 meV per spin above this order, with the structure held.", "Cooled in UppASD, the model ends in a spiral or canted state, 20 meV per spin below this order. That gain is 30.1% of the cooled state's energy. In that state the V–V pairs at 2.72 Å that are parallel in this order have a mean cosine of −0.50, and the V–V pairs at 2.72 Å that are opposed in this order have a mean cosine of −0.50. That is for the averaged couplings. With those that were calculated, a small turn lowers this order's energy markedly, so a canted state or another order may lie lower.", "In a classical Monte Carlo (UppASD) the cooled state orders at 253 K, against 523 K in mean field. Since that state isn't the collinear order that was calculated, neither of its temperatures is given as a value. Couplings from small turns may not hold so far from the calculated order, so they suggest only that turning some spins would lower it. In one direction its order has next to no stiffness, since its layers or chains are hardly coupled or since couplings cancel, and a lone layer or chain of such spins never quite orders. So the Monte Carlo's figure is only an estimate: the temperature at which the order spreads across the finite sample that was simulated, or across one of its layers. Whether and where the real crystal orders would depend on its anisotropy and on quantum fluctuations, which are left out. In a ferrimagnet the Curie–Weiss temperature describes only the susceptibility far above the transition, and says little about the transition itself.", "The response is on a k-mesh of 500 points, with a smearing of 0.1 eV.", "A metal's distant couplings converge slowly. In our test on 142 metals of up to 16 atoms, by the force theorem, a k-mesh 1.5 times as fine, with the couplings faded out by 36 Å, changed the mean-field temperature by a median 1%. It changed those stiffnesses and magnon speeds that we would give as values by a median 3%, and one in ten by over 14%, and it reversed the order's stability against small turns in 9 of the metals.", "The remaining notes are on the crystal's structure and ground state.", "The magnetic order is undecided, since most of the net moment is that of V spins, alone or in chains or layers, on which the other spins' couplings largely cancel, and no order was obtained that differs only in that these alternate.", "In its magnetic order, a distortion strains the crystal by up to 0.5% and shifts atoms by up to 0.01 Å, which is averaged out in the structure that is given."]}, "run_times": {"this_property": ["r²SCAN single point (9 atoms, 75 k-points, spin-polarised, light settings): 10 s on 4 vCPUs (AMD EPYC).", "r²SCAN single point with exchange couplings (9 atoms, 500 k-points, spin-polarised): 4.4 min on 16 vCPUs (Intel Xeon).", "UppASD, classical Heisenberg Monte Carlo temperature scan with the model's ground state (3 spins and 1,142 couplings per cell, supercells of some thousands of spins): 20 min on 2 vCPUs (AMD EPYC).", "Together these used 1.9 vCPU-hours."]}}